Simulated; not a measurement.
{"series": "Ions by the loss of L from RuL2 (L neutral), in the gas", "what_changes": "the ligand L", "about": "These values are gathered from the members' own records, and the series may have further members that aren't given here. A pair of members is compared in the methods that have both. The methods disagree on it if two put it in opposite orders, each by more than any stated margin, and it's otherwise too close to tell if one is within that margin. Signs are counted likewise. A percentage is null where the mean size is within the margin. Agreement between methods doesn't show that they're right.", "quantities": [{"quantity": "the threshold at 0 K of dissociative ionisation, in eV", "methods_and_checks": ["A threshold is the least energy that an electron has to bring for the parts at rest, with no barrier or resonance calculated, and a negative one means that the step gives out energy. Single points in PySCF, in a triple-zeta basis with diffuse functions (quadruple zeta for CCSD(T)), on ωB97X-D3(BJ) structures, with a shared spin–orbit shift and, unless the value is vertical, zero-point energy. A member may never have been made. Each ion has the lowest form that any start reached. Other isomers weren't searched for, and may lie lower. The check that follows covers only the members that are marked as within it. On 16 measured thresholds of dissociative ionisation (of halomethanes, three hydrides and three carbonyls), ωB97M-V is off by a mean of 0.25 eV (2.1%), which passes the limit of 3% that was set beforehand, as do its trends."], "members": [{"member": "e⁻ + Ru(C6H6)2 → Ru(C6H6)⁺ + C6H6 + 2 e⁻ (L = C6H6, benzene)", "ωB97M-V": 8.01, "PBE0-D3(BJ)": 8.17, "r²SCAN-D4": 8.37, "B2GP-PLYP-D3(BJ)": 8.76}, {"member": "e⁻ + Ru(CO)2 → Ru(CO)⁺ + CO + 2 e⁻ (L = CO, carbonyl)", "note": "ωB97M-V is 0.51 eV from CCSD(T) for this value, so the main value is unsure. CCSD(T) is unsure, since its triples move it by 0.88 eV for this value.", "ωB97M-V": 8.92, "PBE0-D3(BJ)": 9.44, "r²SCAN-D4": 9.86, "B2GP-PLYP-D3(BJ)": 9.77, "CCSD(T)": 9.43}], "agreement": {"margin": 0.05, "all methods": {"on_each_member's_sign": {"agree": 2, "disagree": 0}, "on_each_pair's_order": {"agree": 1, "disagree": 0}}, "PBE0-D3(BJ) against ωB97M-V": {"on_each_member's_sign": {"agree": 2, "disagree": 0}, "on_each_pair's_order": {"agree": 1, "disagree": 0}, "mean_difference": 0.34, "mean_absolute_difference_as_percent_of_the_mean_size": 4.0, "mean_absolute_difference_in_changes_between_members_as_percent_of_their_mean_size": 39.6}, "r²SCAN-D4 against ωB97M-V": {"on_each_member's_sign": {"agree": 2, "disagree": 0}, "on_each_pair's_order": {"agree": 1, "disagree": 0}, "mean_difference": 0.65, "mean_absolute_difference_as_percent_of_the_mean_size": 7.7, "mean_absolute_difference_in_changes_between_members_as_percent_of_their_mean_size": 63.7}, "B2GP-PLYP-D3(BJ) against ωB97M-V": {"on_each_member's_sign": {"agree": 2, "disagree": 0}, "on_each_pair's_order": {"agree": 1, "disagree": 0}, "mean_difference": 0.8, "mean_absolute_difference_as_percent_of_the_mean_size": 9.5, "mean_absolute_difference_in_changes_between_members_as_percent_of_their_mean_size": 11.0}}}, {"quantity": "the threshold at 0 K of dissociative attachment, with the electron on what remains, in eV", "methods_and_checks": ["A threshold is the least energy that an electron has to bring for the parts at rest, with no barrier or resonance calculated, and a negative one means that the step gives out energy. Single points in PySCF, in a triple-zeta basis with diffuse functions (quadruple zeta for CCSD(T)), on ωB97X-D3(BJ) structures, with a shared spin–orbit shift and, unless the value is vertical, zero-point energy. A member may never have been made. Each ion has the lowest form that any start reached. Other isomers weren't searched for, and may lie lower. Thresholds of attachment aren't checked against measurements."], "members": [{"member": "e⁻ + Ru(C6H6)2 → Ru(C6H6)⁻ + C6H6 (L = C6H6, benzene)", "ωB97M-V": 1.6, "PBE0-D3(BJ)": 1.45, "r²SCAN-D4": 1.39, "B2GP-PLYP-D3(BJ)": 1.92}, {"member": "e⁻ + Ru(CO)2 → Ru(CO)⁻ + CO (L = CO, carbonyl)", "note": "In the reference determinant of CCSD(T), Ru(CO)⁻ is a mixture of spins (⟨S²⟩ is 1.14, against 0.75 for a pure doublet), which makes CCSD(T) and B2GP-PLYP-D3(BJ) less sure.", "ωB97M-V": 0.61, "PBE0-D3(BJ)": 0.82, "r²SCAN-D4": 0.86, "B2GP-PLYP-D3(BJ)": 1.01, "CCSD(T)": 0.57}], "agreement": {"margin": 0.05, "all methods": {"on_each_member's_sign": {"agree": 2, "disagree": 0}, "on_each_pair's_order": {"agree": 1, "disagree": 0}}, "PBE0-D3(BJ) against ωB97M-V": {"on_each_member's_sign": {"agree": 2, "disagree": 0}, "on_each_pair's_order": {"agree": 1, "disagree": 0}, "mean_difference": 0.03, "mean_absolute_difference_as_percent_of_the_mean_size": 16.3, "mean_absolute_difference_in_changes_between_members_as_percent_of_their_mean_size": 36.4}, "r²SCAN-D4 against ωB97M-V": {"on_each_member's_sign": {"agree": 2, "disagree": 0}, "on_each_pair's_order": {"agree": 1, "disagree": 0}, "mean_difference": 0.02, "mean_absolute_difference_as_percent_of_the_mean_size": 20.8, "mean_absolute_difference_in_changes_between_members_as_percent_of_their_mean_size": 46.5}, "B2GP-PLYP-D3(BJ) against ωB97M-V": {"on_each_member's_sign": {"agree": 2, "disagree": 0}, "on_each_pair's_order": {"agree": 1, "disagree": 0}, "mean_difference": 0.36, "mean_absolute_difference_as_percent_of_the_mean_size": 32.6, "mean_absolute_difference_in_changes_between_members_as_percent_of_their_mean_size": 8.1}}}]}